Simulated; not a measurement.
{"material": "amorphous SiO₂/largely crystalline HfO₂ with an oxide layer of 75% Y and 25% Mo", "family": "dipole layers between amorphous silica and largely crystalline hafnia", "design": {"dopant": "Y", "codopant": "Mo", "share": 25}, "added_cations_1e14_per_cm2": {"Mo": 1.81, "Y": 5.44}, "method": "Learned potentials made this structure. NEP89 quenched the two films, and PET-MAD relaxed them, and then, with every mass set to 25 u, melted the middle of the stack at 5000 K, held it at 3200 K for 4.5 ps, cooled it to 1400 K in 9 ps and then to 100 K, and relaxed it. r²SCAN at 500 eV (PAW, Γ point, dipole correction) then relaxed it for up to 12 steps, towards 0.12 eV/Å. Atoms tagged 0 stayed where the potentials put them, and those tagged 2 moved as one body. The undoped stacks' and crystalline oxides' values were calculated beforehand in the DFT code, with the same PAW files. A threshold shift is the vacuum step of a blank, which is the same stack with a layer of HfO₂, less this stack's.", "check_against_measurements": "This method missed its check: for six elements, differences between mean shifts were 0.32 V off, where 0.25 was allowed and predicting no change gives 0.44. That supports a large change's direction, and not its size. The other quantities are unchecked. No measured shift was compared for Mo. Measured with Y alone, in other stacks: −0.14 V for 0.1 nm of its oxide, and −0.22 V for 0.7 nm (Zheng et al., IEEE Transactions on Electron Devices, 2022).", "limits": "There is no silicon channel, gate metal or fixed charge, and the layer was put at the interface by hand. The potentials have no explicit long-range electrostatics. PET-MAD's energies favour large dipoles more than r²SCAN's do, so it probably exaggerates differences between layers. The slab's free faces can set its gap. The melt's height is fixed by an assumed volume for each oxide, which the added thickness mostly repeats.", "note": "This is one small glass. Its step scatters from glass to glass by 0.6 to 1.2 V, depending on the layer, so only the mean of many is a prediction. A state's shares are as the DFT code divides it among the atoms, and another division would give other shares.", "zero_of_the_shifts": "The blank only adds HfO₂ to HfO₂, which should shift nothing, yet its vacuum step lies 0.26 ± 0.05 V from that of the stack with no layer, for an unknown cause. So the zero of these shifts is unsure by about that much, and those from the blank were mostly more negative than the measured ones.", "threshold_shift_of_all_cells_V": {"mean": -0.419, "standard_error": 0.08, "cells": 128, "mean_from_the_stack_with_no_layer": -0.154}, "r2SCAN": {"vacuum_step_hafnia_less_silica_eV": -1.35, "slab_gap_eV": 3.064, "highest_filled_state_shares": {"Si": 0.0, "O": 0.96, "Hf": 0.04, "Mo": 0.0, "Y": 0.0}, "lowest_empty_state_shares": {"Si": 0.01, "O": 0.38, "Hf": 0.0, "Mo": 0.57, "Y": 0.03}, "threshold_shift_V": -1.052, "largest_force_left_eV_per_angstrom": 0.087, "dopants": {"Mo": {"effective_coordination_number": 3.77, "oxygen_bond_angstrom": 1.766, "share_of_its_oxygens_on_Si": 0.25, "share_of_its_oxygens_on_Hf": 0.12}, "Y": {"effective_coordination_number": 5.42, "oxygen_bond_angstrom": 2.292, "share_of_its_oxygens_on_Si": 0.5, "share_of_its_oxygens_on_Hf": 0.42}}, "Si_O_Si_bridges": 39, "oxygens_on_one_Si": 18, "O_O_bonds": 0}, "structure_from_the_learned_potentials": {"cell_angstrom": [10.5, 10.5, 30.0], "elements": "Si O O O O O Si Si Si O O Si O O O O Si O Si O O Si Si O O O Si O O Si O O Si Si O Si O Si O O Si Si Si O O O O O Si O O O O O O O O O Si O O O Si O Si O Si O O O Si O Hf Hf Hf O O O O O O O O O O O O Hf Hf Hf O O Hf Hf Hf O Hf Hf O Hf Hf O O O O O Hf O O O Hf Hf O Hf O O O Hf O Hf O O O O O O O O Hf O O O O O O Hf Hf Hf O Hf O O O O O Mo Y Y O O Y O Y O O O O O Y O Y O O O O O Mo", "tags": "11100010111010010101100000010100011110001100100101010010101101101001010122221122211221111112112221212121112211112111221221111222221221212221112211111111111111111111111", "positions_angstrom": [[8.69, 4.138, 11.12], [8.523, 4.966, 12.526], [5.656, 9.231, 10.348], [1.648, 9.165, 5.796], [3.771, 7.743, 5.418], [7.476, 1.032, 6.059], [3.528, 1.468, 11.874], [8.667, 5.42, 8.472], [7.508, 5.95, 13.441], [3.188, 8.939, 15.282], [7.25, 3.485, 10.684], [5.131, 8.196, 6.205], [7.847, 8.564, 15.661], [7.151, 5.95, 8.353], [3.136, 3.356, 7.362], [9.022, 5.306, 10.038], [9.757, 3.975, 6.45], [10.175, 3.412, 11.234], [4.71, 3.02, 7.334], [3.744, 1.033, 13.397], [1.782, 4.166, 9.638], [0.182, 9.459, 6.412], [2.316, 7.725, 6.115], [6.136, 0.165, 8.082], [9.752, 8.157, 6.075], [8.655, 4.036, 7.639], [6.038, 0.501, 6.522], [3.493, 0.073, 10.956], [9.465, 2.635, 5.645], [1.334, 3.723, 11.17], [4.958, 1.707, 6.396], [1.26, 6.576, 5.696], [10.224, 6.617, 6.26], [4.172, 9.07, 10.991], [9.963, 2.518, 16.742], [5.968, 2.486, 10.275], [8.45, 7.326, 13.355], [5.891, 5.716, 7.364], [1.317, 1.88, 8.663], [0.708, 3.971, 7.167], [6.685, 10.178, 9.536], [7.263, 5.196, 16.541], [0.189, 0.71, 8.822], [9.818, 6.382, 7.832], [8.137, 9.43, 9.61], [0.458, 9.828, 7.988], [9.933, 0.17, 5.696], [6.763, 1.088, 10.313], [9.016, 1.282, 6.413], [4.793, 2.448, 11.401], [6.062, 6.858, 6.19], [10.324, 0.213, 10.316], [9.345, 1.273, 8.033], [4.539, 5.926, 8.255], [3.543, 7.793, 10.061], [2.402, 7.455, 7.725], [10.178, 8.084, 11.03], [9.585, 5.311, 5.522], [2.542, 7.435, 15.094], [1.712, 5.086, 11.982], [4.741, 8.423, 7.776], [4.06, 8.354, 12.406], [8.906, 9.243, 16.745], [5.104, 2.772, 8.878], [9.367, 9.426, 10.722], [5.697, 9.625, 5.699], [1.774, 3.389, 8.232], [8.594, 9.778, 12.148], [5.662, 4.224, 6.764], [7.615, 5.442, 14.979], [3.788, 7.325, 8.532], [6.17, 9.132, 13.716], [4.325, 4.643, 24.142], [7.825, 9.895, 24.16], [6.075, 1.978, 23.045], [7.825, 0.863, 22.768], [1.226, 7.869, 18.944], [7.641, 7.409, 19.107], [6.077, 8.601, 24.529], [4.326, 3.39, 22.557], [7.829, 8.644, 22.574], [4.277, 2.151, 18.801], [7.638, 2.358, 18.81], [6.073, 5.79, 24.574], [6.072, 0.544, 24.581], [2.589, 4.724, 20.659], [5.999, 2.345, 21.012], [1.248, 9.094, 17.207], [4.359, 8.907, 20.526], [5.873, 6.41, 19.104], [4.266, 7.695, 18.869], [4.325, 0.862, 22.76], [9.577, 6.432, 18.904], [0.66, 3.814, 20.426], [4.324, 9.897, 24.157], [0.825, 0.864, 22.76], [0.825, 4.644, 24.147], [7.727, 3.413, 20.458], [4.327, 8.642, 22.573], [3.536, 0.688, 15.369], [7.824, 4.642, 24.145], [9.326, 10.046, 20.403], [2.575, 0.547, 24.578], [0.812, 5.336, 18.953], [2.673, 7.464, 20.985], [2.707, 2.19, 20.924], [2.577, 7.233, 23.054], [9.572, 3.351, 24.52], [9.572, 2.341, 20.873], [4.128, 5.093, 18.611], [4.338, 3.463, 20.389], [0.661, 9.062, 20.472], [9.578, 8.603, 24.53], [2.479, 1.145, 19.096], [9.256, 4.809, 20.24], [1.746, 7.176, 13.711], [7.826, 6.118, 22.762], [9.574, 1.981, 23.049], [2.04, 4.064, 16.524], [9.576, 7.234, 23.055], [2.577, 5.791, 24.575], [0.997, 2.497, 18.978], [6.078, 6.355, 16.957], [1.757, 7.227, 16.481], [2.694, 10.044, 20.367], [2.576, 3.351, 24.512], [0.82, 3.391, 22.563], [9.576, 0.546, 24.582], [2.575, 1.98, 23.043], [7.824, 3.391, 22.56], [6.156, 4.74, 20.14], [9.575, 5.791, 24.575], [0.827, 6.116, 22.761], [0.162, 4.072, 14.414], [0.825, 8.641, 22.573], [7.714, 8.892, 20.475], [0.825, 9.898, 24.156], [6.076, 7.233, 23.053], [6.074, 3.349, 24.514], [2.563, 6.274, 19.351], [5.926, 7.44, 20.956], [9.708, 7.522, 20.793], [4.326, 6.116, 22.756], [2.575, 8.603, 24.527], [5.292, 10.364, 16.241], [0.772, 3.088, 15.696], [4.201, 4.462, 16.463], [6.087, 1.619, 17.392], [8.134, 10.374, 17.6], [0.734, 10.347, 18.814], [9.529, 1.297, 18.707], [5.99, 5.994, 12.939], [5.447, 8.326, 15.746], [2.651, 0.142, 17.26], [8.492, 5.372, 17.552], [3.88, 6.43, 14.978], [10.291, 9.787, 16.027], [6.042, 9.907, 20.102], [3.795, 6.317, 12.652], [1.671, 1.65, 15.093], [0.016, 6.568, 12.505], [4.365, 2.348, 16.015], [2.184, 2.4, 11.619], [6.399, 3.833, 16.708], [8.119, 0.397, 14.493], [9.654, 8.099, 17.635], [7.88, 9.37, 13.806]]}, "structure_after_r2SCAN": {"cell_angstrom": [10.5, 10.5, 30.0], "elements": "Si O O O O O Si Si Si O O Si O O O O Si O Si O O Si Si O O O Si O O Si O O Si Si O Si O Si O O Si Si Si O O O O O Si O O O O O O O O O Si O O O Si O Si O Si O O O Si O Hf Hf Hf O O O O O O O O O O O O Hf Hf Hf O O Hf Hf Hf O Hf Hf O Hf Hf O O O O O Hf O O O Hf Hf O Hf O O O Hf O Hf O O O O O O O O Hf O O O O O O Hf Hf Hf O Hf O O O O O Mo Y Y O O Y O Y O O O O O Y O Y O O O O O Mo", "tags": "11100010111010010101100000010100011110001100100101010010101101101001010122221122211221111112112221212121112211112111221221111222221221212221112211111111111111111111111", "positions_angstrom": [[8.529, 4.246, 11.154], [8.147, 5.156, 12.455], [5.585, 9.269, 10.348], [1.648, 9.165, 5.796], [3.771, 7.743, 5.418], [7.476, 1.032, 6.059], [3.372, 1.562, 11.72], [8.667, 5.42, 8.472], [7.162, 6.253, 13.295], [2.706, 9.4, 15.055], [7.156, 3.526, 10.66], [5.131, 8.196, 6.205], [7.38, 9.118, 15.421], [7.151, 5.95, 8.353], [3.136, 3.356, 7.362], [8.971, 5.344, 10.042], [9.757, 3.975, 6.45], [10.035, 3.561, 11.357], [4.71, 3.02, 7.334], [3.468, 1.132, 13.245], [1.654, 4.233, 9.599], [0.182, 9.459, 6.412], [2.316, 7.725, 6.115], [6.136, 0.165, 8.082], [9.752, 8.157, 6.075], [8.655, 4.036, 7.639], [6.038, 0.501, 6.522], [3.406, 0.178, 10.789], [9.465, 2.635, 5.645], [1.196, 3.85, 11.144], [4.958, 1.707, 6.396], [1.26, 6.576, 5.696], [10.224, 6.617, 6.26], [4.08, 9.178, 10.95], [9.498, 3.057, 16.354], [5.905, 2.508, 10.29], [8.108, 7.589, 13.175], [5.891, 5.716, 7.364], [1.317, 1.88, 8.663], [0.708, 3.971, 7.167], [6.638, 10.21, 9.555], [6.738, 5.758, 16.384], [0.189, 0.71, 8.822], [9.818, 6.382, 7.832], [8.093, 9.487, 9.612], [0.458, 9.828, 7.988], [9.933, 0.17, 5.696], [6.685, 1.107, 10.361], [9.016, 1.282, 6.413], [4.684, 2.509, 11.36], [6.062, 6.858, 6.19], [10.348, 0.232, 10.308], [9.345, 1.273, 8.033], [4.539, 5.926, 8.255], [3.528, 7.807, 10.072], [2.402, 7.455, 7.725], [10.064, 8.094, 10.961], [9.585, 5.311, 5.522], [2.094, 7.877, 14.967], [1.595, 5.204, 11.952], [4.741, 8.423, 7.776], [3.832, 8.59, 12.414], [8.376, 9.916, 16.474], [5.104, 2.772, 8.878], [9.347, 9.476, 10.691], [5.697, 9.625, 5.699], [1.774, 3.389, 8.232], [8.676, 10.018, 12.091], [5.662, 4.224, 6.764], [7.235, 5.816, 14.858], [3.788, 7.325, 8.532], [5.998, 9.599, 13.237], [3.708, 5.472, 23.852], [7.208, 10.724, 23.871], [5.458, 2.808, 22.756], [7.208, 1.692, 22.478], [0.641, 8.618, 18.717], [7.05, 8.192, 18.817], [5.459, 9.43, 24.24], [3.709, 4.219, 22.268], [7.211, 9.474, 22.285], [3.646, 2.964, 18.461], [7.067, 3.036, 18.572], [5.456, 6.619, 24.285], [5.454, 1.373, 24.292], [1.985, 5.511, 20.402], [5.383, 3.146, 20.712], [0.694, 9.717, 16.948], [3.745, 9.666, 20.221], [5.293, 7.183, 18.795], [3.657, 8.411, 18.605], [3.708, 1.692, 22.47], [8.978, 7.161, 18.714], [0.08, 4.568, 20.152], [3.707, 10.726, 23.867], [0.207, 1.693, 22.471], [0.208, 5.473, 23.858], [7.137, 4.181, 20.171], [3.71, 9.471, 22.284], [3.099, 1.165, 15.185], [7.206, 5.472, 23.856], [8.71, 10.824, 20.075], [1.958, 1.376, 24.288], [0.214, 6.083, 18.692], [2.076, 8.255, 20.701], [2.09, 2.984, 20.61], [1.959, 8.062, 22.765], [8.954, 4.18, 24.231], [8.978, 3.115, 20.594], [3.555, 5.814, 18.405], [3.74, 4.256, 20.086], [0.052, 9.848, 20.186], [8.961, 9.432, 24.241], [1.88, 1.911, 18.796], [8.683, 5.588, 20.062], [1.346, 7.497, 13.595], [7.208, 6.947, 22.472], [8.957, 2.81, 22.76], [1.534, 4.54, 16.348], [8.959, 8.063, 22.766], [1.96, 6.62, 24.286], [0.38, 3.236, 18.698], [5.584, 6.968, 16.683], [1.283, 7.788, 16.364], [2.096, 10.832, 20.076], [1.959, 4.18, 24.223], [0.203, 4.22, 22.274], [8.959, 1.375, 24.292], [1.958, 2.809, 22.754], [7.207, 4.22, 22.271], [5.605, 5.538, 19.849], [8.958, 6.62, 24.286], [0.209, 6.945, 22.472], [-0.226, 4.809, 14.16], [0.208, 9.47, 22.284], [7.087, 9.674, 20.176], [0.208, 10.727, 23.867], [5.458, 8.062, 22.764], [5.456, 4.178, 24.225], [1.971, 7.028, 19.073], [5.339, 8.261, 20.665], [9.087, 8.325, 20.533], [3.709, 6.945, 22.467], [1.958, 9.432, 24.238], [4.826, 10.815, 15.956], [0.327, 3.665, 15.372], [3.708, 4.931, 16.375], [5.595, 2.128, 17.178], [7.605, 11.11, 17.233], [0.155, 11.081, 18.484], [8.962, 2.032, 18.445], [5.624, 6.27, 12.829], [4.983, 8.841, 15.165], [2.115, 0.752, 17.004], [7.92, 6.003, 17.44], [3.431, 6.867, 14.893], [9.759, 10.345, 15.673], [5.419, 10.677, 19.69], [3.439, 6.541, 12.554], [1.259, 2.294, 14.708], [-0.308, 6.624, 12.529], [3.937, 2.842, 15.748], [2.04, 2.5, 11.497], [5.866, 4.409, 16.595], [7.717, 0.947, 14.11], [9.117, 8.842, 17.44], [7.666, 9.84, 13.597]]}, "run_times": ["melt and quench of 2 cells with the learned potential PET-MAD, 64 runs (167 atoms): 3,238 to 5,527 s each on 4 vCPUs (AMD EPYC, Intel Xeon).", "r²SCAN relaxation, 128 runs (167 atoms): 131 to 953 s each on 16 vCPUs (AMD EPYC, Intel Xeon).", "HSE06 single point, 4 runs (167 atoms): 482 to 805 s each on 16 vCPUs (AMD EPYC, Intel Xeon)."]}